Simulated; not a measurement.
{"material": "amorphous Ge₄₇Ag₁₇Te₃₁Se₅", "family": "selector and phase-change alloys", "design": {"base": "Ge", "second": "Se", "second_percent": 5, "third": "Te", "third_percent": 31, "fourth": "Ag", "fourth_percent": 17}, "nominal_atomic_percent": {"Ag": 17.0, "Ge": 47.0, "Se": 5.0, "Te": 31.0}, "method": "The learned potential PET-MAD-S 1.6 cooled 6 melts of about 100 atoms (starting temperature 900 to 1200 K) at 7.3 to 9.2 K/ps, under 1 GPa and with its pressure corrected to DFT's, to 45% of their starting temperature, and then to 300 K in a few ps. r²SCAN+rVV10 then relaxed each glass's atoms and volume at 0 K. The melts were cooled under a load, which was chosen to bring six trial glasses near their measured densities. So fast a quench leaves more disorder than a real glass has, and the composition may really crystallise or unmix. VASP then calculated the cells in r²SCAN+rVV10 at one k-point, without spin. A cell counts as relaxed if no force is over 0.15 eV/Å. A learned potential proposes how the ions follow a strain or a field, and directions in which it slides are pinned. That can leave one cell's modulus a fifth too high. The moduli are Voigt's averages, an upper bound. Neighbours are counted within 0.4 Å of the sum of their covalent radii but not across four-membered rings, and their means are over the atoms. The mean bond length averages each kind of bond's median. The formation energy is from the elements' crystals and molecules, whose runs had their own cutoff and k-meshes, with no correction. The electrons' responses are plain r²SCAN's. The spectrum is of independent electrons on a finer mesh, with the empty bands raised by HSE06's shift. Tauc's line is fitted where α is 100,000 to 400,000 per cm. The index is at 1550 nm, from that spectrum alone. The index leaves out the defects' absorption, below the Tauc gap or under 0.25 eV in r²SCAN. A nearly gapless cell's index can be a fifth from the others'.", "check_against_measurements": {"summary": "Against measurements on chalcogenide films and glasses, this method's mean error, and its root-mean-square error in a change, were: density 3% low and 4% (32 cases, and 1 with no value); Young's modulus 14% low and 20% (32 cases); index 7% high and 11% (18 cases); dielectric constant κ 4% high and 24% (8 cases, and 2 with no value); Tauc gap 22% low and 29% (27 cases). Over amorphous materials of all sorts, they were 1% high and 2% for 50 bond lengths, and 1% high and 13% for 53 coordination numbers. Between like materials the Tauc gap did no better than predicting no change. There were too few cases to judge dielectric constant κ. No formation energy or thermal conductivity was compared.", "properties": {"density": {"bar": "met", "least_change_taken_as_resolved": "10%"}, "Young's modulus": {"bar": "missed, with an error in a change of 20%, against a bar of 13% and 44% for predicting no change", "least_change_taken_as_resolved": "22%"}, "refractive index": {"bar": "missed, with an error in a change of 11%, against a bar of 3.5% and 22% for predicting no change", "least_change_taken_as_resolved": "13%"}, "mean bond length": {"bar": "missed, with an error in a change of 2.7% among films, against a bar of 2% and 22% for predicting no change", "least_change_taken_as_resolved": "4%"}, "mean coordination number": {"bar": "missed, with an error in a change of 13% (15% among films), against a bar of 10% and 69% for predicting no change", "least_change_taken_as_resolved": "17%"}}, "failed": {"Tauc gap, between like materials": "an error in a change of 29%, against a bar of 9% and 24% for predicting no change"}}, "density_g_per_cm3": {"mean": 6.066, "standard_error": 0.022, "cells": 6}, "youngs_modulus_gpa": {"mean": 41.769, "standard_error": 1.373, "cells": 6}, "refractive_index": {"mean": 5.039, "standard_error": 0.094, "cells": 4}, "mean_coordination": {"mean": 4.017, "standard_error": 0.027, "cells": 6}, "mean_bond_length_angstrom": {"mean": 2.688, "standard_error": 0.005, "cells": 6}, "formation_energy_ev_per_atom": {"mean": 0.074, "standard_error": 0.005, "cells": 6}, "reuss_lower_bound_on_youngs_modulus_gpa": 39.251, "neighbours": {"Ag": {"Ag": {"number": 1.294, "median_distance_angstrom": 2.908}, "Ge": {"number": 1.647, "median_distance_angstrom": 2.643}, "Se": {"number": 0.186, "median_distance_angstrom": 2.684}, "Te": {"number": 2.265, "median_distance_angstrom": 2.86}}, "Ge": {"Ag": {"number": 0.596, "median_distance_angstrom": 2.643}, "Ge": {"number": 1.844, "median_distance_angstrom": 2.526}, "Se": {"number": 0.241, "median_distance_angstrom": 2.481}, "Te": {"number": 1.39, "median_distance_angstrom": 2.711}}, "Se": {"Ag": {"number": 0.633, "median_distance_angstrom": 2.684}, "Ge": {"number": 2.267, "median_distance_angstrom": 2.481}, "Te": {"number": 0.033, "median_distance_angstrom": 2.825}}, "Te": {"Ag": {"number": 1.242, "median_distance_angstrom": 2.86}, "Ge": {"number": 2.108, "median_distance_angstrom": 2.711}}}, "notes_on_the_results": {"remarks": ["Cell 1 gave no response to a field. Its gap in r²SCAN is under 0.25 eV, which is too narrow for a finite field.", "Cell 2 gave no response to a field. Its gap in r²SCAN is under 0.25 eV, which is too narrow for a finite field.", "Cell 3 gave no response to a field. Its gap in r²SCAN is under 0.25 eV, which is too narrow for a finite field.", "Cell 4 gave no response to a field. Its gap in r²SCAN is under 0.25 eV, which is too narrow for a finite field.", "HSE06's highest filled and lowest empty levels at Γ, which may be a defect's, lie 0.40, 0.31, 0.52, 0.48 eV apart in the cells. It puts the six levels on each side of the gap 0.24 eV further apart, on average, than r²SCAN does.", "No Tauc gap is given, since the fitted line ends below the cells' lowest transitions.", "The cells' own indices are 5.092, 5.274, 4.941, 4.844, and those cells' mean density is 6.068 g/cm³.", "These cells' mean spectrum absorbs at the index's wavelength (α is about 100,000 cm⁻¹), so that figure is the real part."]}, "run_times": ["melt and quench on the learned potential PET-MAD-S 1.6 (with VASP's single points, to correct its pressure), 6 runs (96 to 104 atoms): 4,524 to 7,435 s each on 4 vCPUs (AMD EPYC).", "r²SCAN+rVV10 relaxation in VASP, 6 runs (96 to 104 atoms): 694 to 2,721 s each on 16 vCPUs (AMD EPYC, Intel Xeon).", "a step, with no result, 4 runs: 97 to 210 s each on 16 vCPUs (AMD EPYC).", "r²SCAN+rVV10 elastic constants in VASP, 6 runs (96 to 104 atoms): 829 to 1,594 s each on 16 vCPUs (AMD EPYC, Intel Xeon).", "HSE06 levels in VASP, 4 runs (96 to 104 atoms): 153 to 287 s each on 16 vCPUs (AMD EPYC, Intel Xeon).", "r²SCAN optical spectrum in VASP, 4 runs (96 to 104 atoms): 574 to 862 s each on 16 vCPUs (AMD EPYC, Intel Xeon)."]}